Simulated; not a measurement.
{"material": "amorphous Ta₅₈La₄₂ oxide", "family": "amorphous high-κ oxides", "design": {"base": "Ta", "second": "La", "second_percent": 42, "third": null, "third_percent": 0, "fourth": null, "fourth_percent": 0, "nitrogen": 0}, "nominal_atomic_percent": {"La": 13.64, "O": 67.53, "Ta": 18.83}, "method": "One cell of this glass, which learned potentials quenched from the melt and DFT then relaxed. One cell's values scatter about the glass's. Springs kept the hot anions from pairing. So fast a quench leaves more disorder than a real glass has, and the composition may really crystallise or unmix. VASP then calculated the cells in r²SCAN+rVV10 at one k-point, without spin. A cell counts as relaxed if no force is over 0.15 eV/Å. A learned potential proposes how the ions follow a strain or a field, and directions in which it slides are pinned. That can leave one cell's modulus a fifth too high. The moduli are Voigt's averages, an upper bound. Neighbours are counted within 1.32 times the cation's usual distance to its three nearest anions, and their means are over the cations. The mean bond length averages each kind of bond's median. The formation energy is from the elements' crystals and molecules, whose runs had their own cutoff and k-meshes, with no correction. The electrons' responses are plain r²SCAN's. The spectrum is of independent electrons on a finer mesh, with the empty bands raised by HSE06's shift. Tauc's line is fitted where α is 30,000 to 200,000 per cm, and no gap is given where it ends well below the cells' lowest transitions. The index is at 633 nm, from ε∞ in a finite field, with that spectrum's dispersion.", "check_against_measurements": {"summary": "Against measurements on dense films and bulk glasses of oxides and oxynitrides, this method's mean error, and its root-mean-square error in a change, were: density 1% low and 5% (45 cases); Young's modulus 18% low and 21% (29 cases); index 1% high and 3% (34 cases); dielectric constant κ 3% low and 37% (76 cases); Tauc gap 13% low and 23% (31 cases, and 1 with no value). Over amorphous materials of all sorts, they were 1% high and 2% for 50 bond lengths, and 1% high and 13% for 53 coordination numbers. No formation energy or thermal conductivity was compared.", "properties": {"density": {"bar": "met", "least_change_taken_as_resolved": "12%"}, "Young's modulus": {"bar": "missed, with an error in a change of 21% (23% among films), against a bar of 11% and 64% for predicting no change", "least_change_taken_as_resolved": "26%"}, "refractive index": {"bar": "missed, with an error in a change of 4.1% among films, against a bar of 3.5% and 19% for predicting no change", "least_change_taken_as_resolved": "7%"}, "dielectric constant κ": {"bar": "missed, with an error in a change of 37% (45% among films), against a bar of 15% and 90% for predicting no change", "least_change_taken_as_resolved": "57%"}, "Tauc gap": {"bar": "missed, with an error in a change of 23%, against a bar of 9% and 39% for predicting no change", "least_change_taken_as_resolved": "26%"}, "mean bond length": {"bar": "missed, with an error in a change of 2.7% among films, against a bar of 2% and 22% for predicting no change", "least_change_taken_as_resolved": "4%"}, "mean coordination number": {"bar": "missed, with an error in a change of 13% (15% among films), against a bar of 10% and 69% for predicting no change", "least_change_taken_as_resolved": "17%"}}}, "known_limit": "In the comparison with measurements, five of nine films with much La or Zr had a calculated κ of 1.6 to 1.8 times the measured one, though two of LaLuO₃ had a third too little. So a rise in κ that comes from adding either may not be real.", "atoms_in_the_cell": {"La": 14, "O": 66, "Ta": 18}, "density_g_per_cm3": 7.143, "youngs_modulus_gpa": 77.537, "mean_coordination": 6.406, "mean_bond_length_angstrom": 2.232, "formation_energy_ev_per_atom": -3.373, "static_dielectric_constant": 19.033, "refractive_index": 2.047, "tauc_gap_ev": 5.004, "bulk_modulus_gpa": 83.892, "shear_modulus_gpa": 28.804, "electronic_dielectric_constant": 4.046, "hse06_gap_between_levels_at_gamma_ev": 4.6, "failures": [], "structure_from_the_learned_potential": {"cubic_cell_side_angstrom": 11.44, "positions_angstrom": {"La": [[1.942, 2.886, 2.9], [7.383, 0.567, 0.916], [4.474, 1.758, 8.749], [1.104, 10.863, 8.14], [8.841, 1.081, 8.122], [10.602, 5.73, 0.793], [0.357, 10.831, 4.004], [0.358, 6.766, 7.419], [3.637, 4.83, 11.219], [5.096, 8.709, 0.057], [9.05, 5.845, 4.746], [1.251, 8.456, 11.217], [6.0, 8.793, 6.535], [3.74, 5.211, 5.687]], "O": [[6.571, 8.284, 2.044], [8.607, 10.184, 10.284], [1.537, 9.932, 5.871], [1.818, 7.041, 5.444], [8.058, 6.938, 9.569], [0.092, 9.948, 1.621], [2.538, 5.356, 3.499], [2.727, 1.572, 1.044], [10.24, 10.791, 7.176], [8.41, 1.812, 5.83], [8.731, 9.926, 1.613], [6.082, 1.011, 4.958], [8.464, 2.911, 1.327], [9.364, 5.929, 7.195], [0.688, 4.372, 7.602], [0.203, 1.182, 5.781], [9.521, 3.704, 3.884], [6.867, 5.195, 2.945], [0.035, 1.462, 3.078], [4.383, 3.632, 9.744], [5.247, 0.474, 10.943], [5.636, 3.575, 4.395], [3.16, 6.227, 7.819], [10.146, 8.157, 11.175], [4.766, 3.307, 6.819], [1.467, 3.659, 10.493], [5.194, 8.578, 9.166], [8.11, 8.676, 7.734], [6.265, 3.792, 0.556], [8.756, 7.198, 2.54], [0.023, 10.467, 10.319], [7.362, 4.341, 9.265], [2.303, 1.55, 7.552], [1.229, 6.757, 1.448], [7.859, 8.172, 4.924], [11.114, 6.12, 3.592], [4.32, 10.055, 4.676], [11.017, 2.26, 8.36], [11.26, 3.717, 1.734], [5.868, 1.64, 2.448], [8.284, 5.57, 0.386], [7.81, 1.845, 10.337], [2.016, 8.662, 3.476], [3.216, 0.968, 3.753], [9.373, 10.215, 4.431], [6.611, 1.678, 7.664], [7.735, 10.648, 6.315], [4.058, 3.895, 2.051], [9.884, 0.783, 0.69], [9.867, 3.832, 10.536], [5.544, 6.464, 0.572], [10.52, 8.548, 8.337], [3.321, 7.239, 10.555], [3.645, 9.017, 7.115], [11.42, 5.863, 9.751], [7.455, 4.332, 6.471], [8.684, 1.053, 3.143], [6.239, 6.559, 7.266], [6.833, 10.486, 3.541], [4.719, 10.821, 1.834], [3.051, 9.74, 0.287], [2.765, 0.26, 9.855], [4.411, 7.448, 5.16], [10.446, 7.961, 5.717], [1.952, 3.446, 5.348], [1.731, 8.551, 8.839]], "Ta": [[9.971, 2.544, 2.54], [10.279, 10.477, 0.36], [2.936, 8.727, 5.236], [7.69, 5.741, 8.031], [3.492, 0.182, 0.138], [4.793, 0.094, 3.563], [3.492, 7.813, 8.686], [1.017, 2.532, 6.697], [1.383, 6.765, 3.379], [9.136, 8.493, 9.576], [7.115, 6.404, 1.577], [6.403, 2.807, 6.117], [8.036, 8.995, 3.146], [7.939, 3.592, 10.953], [0.053, 3.954, 9.435], [7.944, 0.357, 4.75], [5.768, 3.507, 2.468], [9.358, 9.308, 6.42]]}}, "structure_relaxed_by_dft": {"cubic_cell_side_angstrom": 11.331, "positions_angstrom": {"La": [[1.931, 2.878, 2.869], [7.229, 0.508, 0.84], [4.444, 1.788, 8.653], [1.104, 10.836, 8.025], [8.763, 0.964, 8.153], [10.479, 5.691, 0.894], [0.382, 10.722, 4.005], [0.392, 6.682, 7.373], [3.643, 4.734, 11.229], [4.986, 8.625, 0.086], [8.937, 5.688, 4.697], [1.196, 8.347, 11.017], [5.942, 8.72, 6.34], [3.81, 5.176, 5.601]], "O": [[6.575, 8.268, 1.963], [8.423, 10.212, 10.074], [1.574, 9.848, 5.827], [1.836, 6.918, 5.349], [7.764, 7.025, 9.699], [0.166, 9.982, 1.58], [2.582, 5.295, 3.349], [2.699, 1.633, 1.0], [10.183, 10.632, 7.041], [8.356, 1.785, 5.82], [8.681, 9.899, 1.569], [6.017, 0.936, 4.979], [8.067, 2.873, 1.442], [9.272, 5.922, 7.154], [0.56, 4.328, 7.547], [0.203, 1.172, 5.734], [9.381, 3.608, 3.788], [6.846, 5.227, 2.955], [0.015, 1.434, 3.057], [4.346, 3.672, 9.614], [5.189, 0.456, 10.799], [5.87, 3.46, 4.336], [3.046, 6.1, 7.695], [10.001, 8.197, 11.109], [4.754, 3.266, 6.709], [1.466, 3.618, 10.445], [5.12, 8.56, 9.117], [7.99, 8.245, 7.601], [6.101, 3.887, 0.441], [8.748, 7.144, 2.481], [11.264, 10.438, 10.139], [7.359, 4.468, 9.164], [2.324, 1.59, 7.447], [1.219, 6.721, 1.395], [7.846, 8.013, 4.88], [11.018, 5.95, 3.497], [4.284, 9.968, 4.662], [10.943, 2.165, 8.348], [11.123, 3.628, 1.668], [5.844, 1.523, 2.443], [8.214, 5.5, 0.383], [7.692, 1.853, 10.231], [1.956, 8.591, 3.413], [3.139, 0.924, 3.713], [9.303, 10.058, 4.388], [6.599, 1.666, 7.666], [7.716, 10.463, 6.359], [4.196, 3.747, 2.148], [9.796, 0.925, 0.716], [9.756, 3.74, 10.541], [5.394, 6.42, 0.65], [10.338, 8.449, 8.238], [3.258, 7.128, 10.45], [3.653, 8.823, 6.989], [11.298, 5.826, 9.725], [7.377, 4.427, 6.444], [8.587, 0.977, 3.154], [5.956, 6.497, 7.223], [6.764, 10.301, 3.592], [4.677, 10.675, 1.789], [2.912, 9.677, 0.292], [2.718, 0.288, 9.732], [4.422, 7.367, 4.944], [10.475, 7.872, 5.586], [1.927, 3.48, 5.286], [1.751, 8.468, 8.694]], "Ta": [[9.834, 2.433, 2.433], [10.211, 10.482, 0.378], [2.924, 8.621, 5.14], [7.569, 5.951, 7.972], [3.43, 0.199, 0.128], [4.757, 0.101, 3.524], [3.497, 7.668, 8.582], [0.993, 2.554, 6.633], [1.377, 6.67, 3.332], [8.961, 8.472, 9.54], [7.036, 6.385, 1.54], [6.455, 2.815, 6.1], [8.054, 8.902, 3.117], [7.791, 3.624, 10.815], [0.021, 3.893, 9.425], [7.874, 0.3, 4.763], [5.962, 3.41, 2.413], [9.316, 9.08, 6.39]]}}, "run_times": ["melt and quench on the learned potential PET-MAD-S 1.6, 4 runs (98 to 99 atoms): 5,166 to 6,455 s each on 4 vCPUs (Intel Xeon).", "r²SCAN+rVV10 relaxation in VASP, 6 runs (98 to 99 atoms): 537 to 20,572 s each on 16 vCPUs (AMD EPYC, Intel Xeon).", "r²SCAN response to a field in VASP, 4 runs (98 to 99 atoms): 1,926 to 3,980 s each on 16 vCPUs (AMD EPYC).", "r²SCAN+rVV10 force constants in VASP, 4 runs (98 to 99 atoms): 919 to 1,114 s each on 16 vCPUs (AMD EPYC, Intel Xeon).", "r²SCAN+rVV10 elastic constants in VASP, 6 runs (98 to 99 atoms): 1,177 to 3,956 s each on 16 vCPUs (AMD EPYC, Intel Xeon).", "HSE06 levels in VASP, 4 runs (98 to 99 atoms): 301 to 461 s each on 16 vCPUs (AMD EPYC).", "r²SCAN optical spectrum in VASP, 4 runs (98 to 99 atoms): 917 to 1,857 s each on 16 vCPUs (AMD EPYC, Intel Xeon).", "melt and quench on the learned potential PET-MAD-S 1.6 (with VASP's single points, to correct its pressure), 2 runs (98 atoms): 5,837 to 5,846 s each on 4 vCPUs (AMD EPYC)."]}